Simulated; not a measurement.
{"formula": "C14H9F3N4O", "space_group": "P-1", "property": "relaxed structure and formation energy", "method": {"name": "r²SCAN+rVV10", "program": "dft", "known_error": "On molecular and organic crystals with hydrogen in our tests, none with a Hubbard U, it put 14 formation energies 0.1 eV per atom below their measured enthalpies, and made volumes 5% too small, on average. Its competing phases and elements may have used any of our builds. Put on one zero, their energies agreed within 0.13 meV per atom in nine of ten, but about one magnetic run in fifty ended in another state."}, "notes": ["The hull is built from a list of measured and predicted phases of these elements, in the same method. Most of those were relaxed by a learned potential and then loosely by DFT, which in a few left the potential's cell as it was.", "The formation energy leaves out zero-point energy, which matters with so much hydrogen, and in our tests those of compounds rich in N–H bonds lay 0.06 to 0.19 eV per atom below their measured enthalpies.", "The cohesive energy is relative to free atoms, and not to free molecules.", "An organic compound can lie far above the hull and still keep, since its bonds change only over high barriers.", "The groups are judged by their atoms' distances, and leave out bonds to metals.", "A label such as C1 counts that element's sites, in the structure's order.", "The formation energy is relative to graphite, H₂ molecules, O₂ molecules, N₂ molecules and F₂ molecules.", "Our list of phases has no other structure of this formula, so none was compared.", "In a crystal of molecules, the gap in r²SCAN+rVV10 was typically 35 to 45% narrower than by G₀W₀ in our tests."], "values": {"formation_energy_eV_per_atom": -0.234, "energy_above_hull_meV_per_atom": 329, "cohesive_energy_eV_per_atom": 5.19, "band_gap_eV": 2.59, "gap_is_direct": false, "least_direct_gap_eV": 2.72, "density_g_per_cm3": 1.68, "volume_Å3_per_atom": 9.79, "magnetic_order": "none", "covalent_groups_of_non_metals_per_formula_unit": {"C14H9F3N4O": 1}, "dimensions_of_bonding": 0, "is_polar": false, "nearest_neighbours_Å": {"H–N": 1.04, "C–H": 1.08, "C–O": 1.25, "C–N": 1.3, "N–N": 1.33, "C–F": 1.34, "C–C": 1.36}, "neighbours": {"C1, C2, C4, C5, C6, C7, C8 and C12": "1 H at 1.08 Å and 2 C at 1.36 to 1.44 Å (C–C–C 105 to 121°)", "C3": "3 C (2 at 1.40 and 1 at 1.46 Å)", "C9 and C13": "1 N at 1.33 to 1.37 Å and 2 C at 1.37 to 1.49 Å", "C10": "1 O at 1.25 Å, 1 N at 1.38 Å and 1 C at 1.44 Å", "C11": "2 N at 1.30 and 1.41 Å and 1 C at 1.42 Å", "C14": "3 F (1 at 1.34 and 2 at 1.35 Å) and 1 C at 1.49 Å", "H1, H2, H3, H4, H5, H6, H7 and H8": "1 C at 1.08 Å", "H9": "1 N at 1.04 Å, facing 1 O at 1.72 Å (N–H···O 174°)", "O": "1 C at 1.25 Å", "N1 and N4": "1 C at 1.30 to 1.33 Å and 1 N at 1.33 to 1.35 Å (C–N–N 106 to 117°)", "N2": "1 N at 1.35 Å and 2 C at 1.37 and 1.41 Å", "N3": "1 H at 1.04 Å, 1 N at 1.33 Å and 1 C at 1.38 Å (N–N–C 127°)", "F1, F2 and F3": "1 C at 1.34 to 1.35 Å"}, "lowest_mixture_of_other_formulas": [{"formula": "C", "share_of_atoms": 0.419}, {"formula": "NH4HF2", "space_group": "Pmna", "share_of_atoms": 0.344, "formation_energy_eV_per_atom": -1.183, "structure_is_from": "the Materials Project"}, {"formula": "C3H3O3N3", "space_group": "C2/c", "share_of_atoms": 0.129, "formation_energy_eV_per_atom": -0.711, "structure_is_from": "the Materials Project"}, {"formula": "NH4F", "space_group": "P-43m", "share_of_atoms": 0.065, "formation_energy_eV_per_atom": -0.962, "structure_is_from": "our own calculations"}, {"formula": "N2", "space_group": "P4_2/mnm", "share_of_atoms": 0.043, "formation_energy_eV_per_atom": -0.047, "structure_is_from": "the Materials Project"}], "energy_above_that_mixture_meV_per_atom": 329}, "structure": {"cell": {"a": 7.601, "b": 7.88, "c": 10.44, "alpha": 86.35, "beta": 76.98, "gamma": 86.1}, "sites": [["C", "2i", 0.0543, 0.2213, 0.418], ["C", "2i", 0.0675, 0.4946, 0.7163], ["C", "2i", 0.1041, 0.5014, 0.3123], ["C", "2i", 0.1166, 0.7729, 0.6096], ["C", "2i", 0.1166, 0.2711, 0.0414], ["C", "2i", 0.1233, 0.1142, 0.1022], ["C", "2i", 0.1642, 0.3572, 0.3788], ["C", "2i", 0.1766, 0.6311, 0.6776], ["C", "2i", 0.218, 0.6466, 0.278], ["C", "2i", 0.2733, 0.371, 0.0142], ["C", "2i", 0.2878, 0.0543, 0.136], ["C", "2i", 0.3802, 0.6699, 0.3177], ["C", "2i", 0.4285, 0.8302, 0.27], ["C", "2i", 0.4217, 0.0786, 0.6995], ["H", "2i", -0.0062, 0.3267, 0.0158], ["H", "2i", 0.008, 0.036, 0.1273], ["H", "2i", 0.1026, 0.1114, 0.4707], ["H", "2i", 0.1139, 0.3839, 0.769], ["H", "2i", 0.2028, 0.8786, 0.5787], ["H", "2i", 0.2972, 0.3507, 0.4008], ["H", "2i", 0.3068, 0.6287, 0.704], ["H", "2i", 0.4493, 0.5863, 0.3782], ["H", "2i", 0.4617, 0.6389, 0.9606], ["O", "2i", 0.281, 0.5179, 0.962], ["N", "2i", 0.1715, 0.7839, 0.2089], ["N", "2i", 0.2999, 0.8954, 0.2042], ["N", "2i", 0.4228, 0.2927, 0.0509], ["N", "2i", 0.4334, 0.1392, 0.1103], ["F", "2i", 0.2842, 0.0492, 0.8026], ["F", "2i", 0.3499, 0.1746, 0.6102], ["F", "2i", 0.4798, 0.9284, 0.6453]], "relaxed_in": "r²SCAN+rVV10", "before_relaxation": {"source": "a measured one from the Crystallography Open Database", "space_group": "P-1", "cell": {"a": 7.603, "b": 8.079, "c": 11.202, "alpha": 82.97, "beta": 74.84, "gamma": 84.95}, "sites": [["C", "2i", 0.0464, 0.2262, 0.4165], ["C", "2i", 0.0602, 0.4949, 0.7213], ["C", "2i", 0.1033, 0.5022, 0.3115], ["C", "2i", 0.1156, 0.7688, 0.6148], ["C", "2i", 0.1241, 0.263, 0.0412], ["C", "2i", 0.1313, 0.1087, 0.1007], ["C", "2i", 0.1569, 0.3601, 0.3798], ["C", "2i", 0.1695, 0.6301, 0.6846], ["C", "2i", 0.2182, 0.6465, 0.2791], ["C", "2i", 0.2788, 0.3652, 0.0149], ["C", "2i", 0.2938, 0.0512, 0.1358], ["C", "2i", 0.3721, 0.671, 0.3213], ["C", "2i", 0.4237, 0.8276, 0.2735], ["C", "2i", 0.4304, 0.085, 0.6981], ["H", "2i", 0.026, 0.311, 0.02], ["H", "2i", 0.031, 0.033, 0.117], ["H", "2i", 0.085, 0.138, 0.463], ["H", "2i", 0.1, 0.396, 0.767], ["H", "2i", 0.191, 0.858, 0.591], ["H", "2i", 0.265, 0.361, 0.4], ["H", "2i", 0.28, 0.626, 0.708], ["H", "2i", 0.429, 0.601, 0.381], ["H", "2i", 0.462, 0.648, 0.954], ["O", "2i", 0.2841, 0.5111, 0.9644], ["N", "2i", 0.1778, 0.7818, 0.2076], ["N", "2i", 0.3045, 0.8923, 0.2047], ["N", "2i", 0.4271, 0.2902, 0.051], ["N", "2i", 0.4381, 0.1349, 0.1113], ["F", "2i", 0.2863, 0.0574, 0.7931], ["F", "2i", 0.3681, 0.1791, 0.609], ["F", "2i", 0.4896, 0.9381, 0.6544]]}}, "measured": ["Measured at 295 K: a = 7.603 Å, b = 8.079 Å, c = 11.202 Å, α = 82.97°, β = 74.84° and γ = 84.95° (Dilek et al., Acta Crystallographica E, 2006; COD 2207956). The relaxed volume is 7.7% smaller. In the measured cell, the relaxed fractional coordinates put every atom but H within 0.17 Å of its measured place, and every H within 0.28 Å. A measured place of H is often rough, above all where it was found with X-rays, which hardly see H and put it too near the atom that it is bonded to."], "notes_on_the_results": {"notes": ["DFT reaches this structure both by itself and after a learned potential has taken the relaxation's first steps. No distortion of lower symmetry was looked for, except any that an order of spins or orbitals brings, so the crystal may be unstable against one.", "Its volume ends 8% smaller and its cell's c ends 7% shorter than in the measured structure from which it began. The calculation leaves out thermal and zero-point expansion.", "The strongest bonds, judged by their lengths, form separate C₁₄H₉ON₄F₃ groups, and the shortest contact between those is H–O at 1.72 Å. Between atoms other than H it is O–N at 2.76 Å.", "The NH₄F in the mixture lies 11 meV per atom below a measured form, which is in space group P6_3mc (COD 2107259).", "No moments survive from a start with parallel spins.", "The band gap is indirect, from the zone-boundary point k = (0.5, 0, 0.5) to the zone-boundary point k = (0, 0.5, 0). The least direct gap lies at a point near k = (0.17, 0.17, 0.28). Here k is in the reciprocal axes of the conventional cell."]}, "run_times": {"relaxation_and_ground_state": ["The learned potential PET-MAD, first guess at the structure, which DFT may not use (62 atoms): 52 s on 4 vCPUs (AMD EPYC).", "r²SCAN+rVV10 single point, 2 runs (62 atoms, 18 k-points, spin-polarised): 11 to 43 s each on 16 vCPUs.", "r²SCAN+rVV10 relaxation, 5 runs (62 atoms): from 8 s (18 k-points, 2 steps) to 48 s (18 k-points, 16 steps) on 16 vCPUs, summing to 2.1 min.", "r²SCAN+rVV10 single point with band energies, 2 runs (62 atoms, 18 k-points): 28 s (bands at 38 k-points) and 32 s (bands at 81 k-points) on 16 vCPUs.", "Together these used 67 vCPU-minutes."]}}